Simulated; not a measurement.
{"material": "amorphous As₂₁Ge₂₁S₅₈", "nominal_atomic_percent": {"As": 21.0, "Ge": 21.0, "S": 58.0}, "how_its_cells_were_made": "A learned potential (a NEP) cooled 6 melts of about 100 atoms (starting temperature 1200 K) at 0.7 K/ps, under 0.3 GPa, and another, PET-MAD, annealed them. VASP, in r²SCAN+rVV10 without spin, then relaxed each glass's atoms and volume at 0 K. The melts were cooled under a load, which was chosen to bring six trial glasses near their measured densities. So fast a quench leaves more disorder than a real glass has, and the composition may really crystallise or unmix.", "cell": "Number 4 of 6. One cell's values scatter about the glass's.", "atoms_in_the_cell": {"As": 22, "Ge": 22, "S": 60}, "structure": {"method": "A learned potential's quench, last relaxed in r²SCAN+rVV10 by our DFT code.", "cubic_cell_side_angstrom": 14.268, "positions_angstrom": {"As": [[5.53, 4.45, 7.26], [12.3, 4.71, 8.75], [0.19, 7.33, 12.23], [5.43, 7.16, 12.2], [11.91, 6.73, 10.09], [6.8, 2.08, 10.9], [13.03, 5.36, 11.86], [11.91, 14.07, 4.54], [2.7, 10.6, 7.61], [3.29, 12.91, 6.6], [2.37, 6.17, 12.15], [3.36, 13.96, 8.89], [4.49, 7.91, 7.05], [2.27, 11.87, 9.72], [2.49, 7.12, 4.69], [6.58, 1.46, 8.5], [11.62, 1.58, 7.1], [3.52, 3.59, 14.01], [12.75, 1.75, 3.24], [7.29, 9.38, 5.92], [2.12, 6.23, 0.38], [5.77, 13.36, 8.81]], "Ge": [[8.48, 1.57, 2.24], [13.59, 10.74, 11.75], [13.33, 11.46, 8.4], [14.12, 10.18, 0.6], [8.68, 4.91, 2.79], [10.23, 10.64, 7.17], [8.8, 8.2, 1.2], [3.11, 0.64, 0.09], [6.46, 3.63, 4.06], [14.03, 5.59, 5.24], [0.38, 13.66, 1.78], [12.95, 8.88, 6.06], [9.37, 4.53, 10.88], [10.3, 9.46, 4.0], [3.65, 12.6, 2.35], [9.31, 1.99, 13.19], [3.78, 9.18, 2.78], [12.66, 3.03, 5.36], [10.77, 11.39, 12.41], [10.87, 13.75, 0.74], [5.62, 8.75, 14.15], [7.99, 9.39, 12.16]], "S": [[4.58, 3.95, 5.17], [1.08, 10.89, 13.02], [12.08, 9.63, 13.04], [3.51, 9.18, 0.54], [4.42, 7.17, 3.48], [12.65, 12.57, 1.44], [11.19, 12.15, 8.49], [4.97, 11.0, 3.25], [5.56, 12.9, 6.59], [1.01, 5.92, 3.42], [9.52, 4.21, 13.11], [11.92, 5.14, 4.81], [1.3, 4.13, 14.23], [6.67, 10.61, 13.46], [3.72, 2.19, 1.55], [0.41, 3.69, 6.18], [8.21, 4.69, 4.97], [0.89, 0.35, 14.13], [8.17, 10.33, 7.84], [10.01, 6.54, 2.1], [6.67, 7.45, 6.94], [9.7, 6.67, 10.35], [12.39, 12.65, 11.6], [6.62, 4.58, 2.02], [10.15, 11.39, 5.07], [3.47, 8.07, 11.54], [0.11, 7.37, 0.25], [11.35, 1.3, 13.85], [7.26, 4.25, 10.26], [8.85, 8.05, 4.91], [4.02, 5.89, 8.16], [9.35, 10.6, 10.88], [10.12, 0.68, 5.68], [6.74, 8.25, 10.73], [6.9, 1.44, 3.79], [0.46, 13.08, 8.98], [9.49, 12.41, 13.87], [9.87, 10.03, 1.9], [11.21, 8.65, 7.41], [12.39, 8.64, 3.92], [3.47, 1.87, 12.53], [9.65, 13.95, 2.61], [4.22, 12.99, 0.19], [4.67, 2.68, 8.41], [8.85, 1.13, 11.19], [0.5, 0.71, 3.54], [3.65, 0.05, 3.55], [13.84, 9.75, 9.76], [6.68, 8.05, 1.76], [7.59, 1.36, 0.2], [1.47, 11.75, 2.24], [4.64, 9.74, 8.41], [9.13, 7.83, 13.32], [13.85, 10.9, 6.29], [10.0, 3.19, 2.26], [10.85, 3.28, 9.8], [0.1, 7.29, 6.72], [13.24, 0.19, 6.41], [1.9, 9.2, 3.97], [14.18, 4.61, 10.04]]}}, "density": {"method": "The volume that VASP's r²SCAN+rVV10 gave after the learned potential's quench.", "known_error": "It was about 4% under the measured density in 32 chalcogenide glasses and films.", "g_per_cm3": 2.96}, "thermal_conductivity": {"method": "Calculated by the harmonic theory of Allen and Feldman, in r²SCAN+rVV10 without spin, by our plane-wave PAW DFT code. That relaxed the cell's atoms again at its volume, to 0.003 eV/Å, and found its force constants by perturbation theory, at 300 eV and Γ. They were interpolated to 4×4×4 wavevectors, with the long-ranged forces of the Born charges. A mode's diffusivity sums its couplings to the others by the heat flux, and we gave that sum's delta function a Gaussian's standard deviation of 0.56 meV, which is four spacings of the lower half of the modes. The modes have Bose–Einstein statistics, and the structure is frozen at every temperature. Anharmonicity, the long free paths of sound waves, any electrons' heat and a film's interfaces are left out.", "known_error": "It usually reads low, and it failed its check on changes. For about 35 chalcogenide glasses and films at room temperature, it gave a median of about 0.75 of the measured value, and 0.6 to 1.15 for eight in ten. Most bulk selenides read about 0.7, as did Ge₂Sb₂Te₅, the best-measured film, while one laboratory's films and two Te-rich glasses mostly read high. It followed the changes among bulk Ge–Ga–Se glasses, but among like tellurides it did worse than assuming none. Other temperatures are unchecked, and many such glasses soften or crystallise below 600 K.", "at_300_k_w_per_m_k": 0.182, "along_x_y_and_z_at_300_k_w_per_m_k": [0.175, 0.21, 0.162], "by_temperature_w_per_m_k": {"100 K": 0.15, "150 K": 0.166, "200 K": 0.174, "250 K": 0.179, "300 K": 0.182, "400 K": 0.186, "500 K": 0.187, "600 K": 0.188}}, "dielectric_response": {"method": "Perturbation theory in r²SCAN+rVV10 by our DFT code, on one shifted k-point, with the ions' part from the harmonic modes at Γ. One soft mode can dominate that part in a cell.", "known_error": "These weren't checked against measurements, and defect levels in a quenched cell's gap can inflate them. In 99 chalcogenide cells the electronic constant was a median 6% above that of a method in VASP, and the static one 9%.", "electronic_dielectric_constant": 5.33, "static_dielectric_constant": 9.0, "mean_born_charges_e": {"As": 1.0, "Ge": 2.57, "S": -1.31}}, "run_times": ["r²SCAN+rVV10 relaxation, perturbation theory with a field and Allen–Feldman sums in our DFT code (104 atoms): 622 s on 16 vCPUs (AMD EPYC)."]}